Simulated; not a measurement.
{"material": "amorphous SiO₂/largely crystalline HfO₂ with an oxide layer of 50% Ra and 50% Zr", "family": "dipole layers between amorphous silica and largely crystalline hafnia", "design": {"dopant": "Zr", "codopant": "Ra", "share": 50}, "added_cations_1e14_per_cm2": {"Ra": 3.63, "Zr": 3.63}, "method": "Learned potentials made this structure. NEP89 quenched the two films, and PET-MAD relaxed them, and then, with every mass set to 25 u, melted the middle of the stack at 5000 K, held it at 3200 K for 4.5 ps, cooled it to 1400 K in 9 ps and then to 100 K, and relaxed it. r²SCAN at 500 eV (PAW, Γ point, dipole correction) then relaxed it for up to 12 steps, towards 0.12 eV/Å. Atoms tagged 0 stayed where the potentials put them, and those tagged 2 moved as one body. The undoped stacks' and crystalline oxides' values were calculated beforehand in the DFT code, with the same PAW files. A threshold shift is the vacuum step of a blank, which is the same stack with a layer of HfO₂, less this stack's.", "check_against_measurements": "This method missed its check: for six elements, differences between mean shifts were 0.32 V off, where 0.25 was allowed and predicting no change gives 0.44. That supports a large change's direction, and not its size. The other quantities are unchecked. No measured shift was compared for Ra. No measured shift was compared for Zr.", "limits": "There is no silicon channel, gate metal or fixed charge, and the layer was put at the interface by hand. The potentials have no explicit long-range electrostatics. PET-MAD's energies favour large dipoles more than r²SCAN's do, so it probably exaggerates differences between layers. The slab's free faces can set its gap. The melt's height is fixed by an assumed volume for each oxide, which the added thickness mostly repeats.", "note": "This is one small glass. Its step scatters from glass to glass by 0.6 to 1.2 V, depending on the layer, so only the mean of many is a prediction. A state's shares are as the DFT code divides it among the atoms, and another division would give other shares.", "zero_of_the_shifts": "The blank only adds HfO₂ to HfO₂, which should shift nothing, yet its vacuum step lies 0.26 ± 0.05 V from that of the stack with no layer, for an unknown cause. So the zero of these shifts is unsure by about that much, and those from the blank were mostly more negative than the measured ones.", "threshold_shift_of_all_cells_V": {"mean": -0.737, "standard_error": 0.071, "cells": 128, "mean_from_the_stack_with_no_layer": -0.472}, "r2SCAN": {"vacuum_step_hafnia_less_silica_eV": -1.475, "slab_gap_eV": 4.415, "highest_filled_state_shares": {"Si": 0.0, "O": 0.91, "Hf": 0.03, "Zr": 0.01, "Ra": 0.04}, "lowest_empty_state_shares": {"Si": 0.0, "O": 0.4, "Hf": 0.6, "Zr": 0.0, "Ra": 0.0}, "threshold_shift_V": -0.366, "largest_force_left_eV_per_angstrom": 0.029, "dopants": {"Ra": {"effective_coordination_number": 6.11, "oxygen_bond_angstrom": 2.812, "share_of_its_oxygens_on_Si": 0.24, "share_of_its_oxygens_on_Hf": 0.62}, "Zr": {"effective_coordination_number": 4.6, "oxygen_bond_angstrom": 2.026, "share_of_its_oxygens_on_Si": 0.33, "share_of_its_oxygens_on_Hf": 0.4}}, "Si_O_Si_bridges": 45, "oxygens_on_one_Si": 6, "O_O_bonds": 0}, "structure_from_the_learned_potentials": {"cell_angstrom": [10.5, 10.5, 30.0], "elements": "Si O O O O Si Si O O O Si O Si O O Si Si O Si Si O O O O O O O Si O O Si O O O O O O O Si O Si Si O O Si O Si O O O O Si O O O O Si O O O Si O O Si O O Si O O Si Si Si O O O O Hf O O Hf Hf O O O O O Hf O O O O O Hf O O O Hf O O O O O O Hf O O Hf Hf Hf O O O O O Hf O O Hf Hf Hf O O Hf O O Hf O O O O Hf Hf O O Hf O Hf O Hf Hf O Hf Hf O O Zr O O Ra O O Zr O O Ra Ra O O O O Zr Ra Zr O", "tags": "11111010010010001101010101001101001111001001101010010010000111100101101111211121121112111212112221221111212212122111111222222121212211222212222211111111111111111111", "positions_angstrom": [[10.237, 4.027, 13.919], [7.212, 6.46, 12.764], [3.213, 9.1, 11.489], [9.732, 7.106, 13.198], [0.482, 3.756, 17.423], [1.683, 9.349, 6.056], [9.133, 6.91, 9.692], [3.358, 4.165, 8.651], [4.925, 0.256, 5.813], [8.372, 8.224, 10.218], [9.61, 0.079, 6.24], [5.833, 0.377, 8.28], [3.922, 2.489, 11.5], [0.012, 7.313, 8.932], [5.95, 8.423, 5.484], [5.747, 9.278, 8.55], [8.534, 1.8, 10.115], [2.988, 3.718, 12.027], [7.364, 8.308, 6.328], [8.229, 9.503, 11.18], [2.105, 6.207, 7.899], [0.511, 3.77, 12.522], [8.967, 1.576, 6.062], [9.722, 9.766, 11.796], [4.511, 8.769, 7.604], [5.346, 8.76, 10.012], [7.072, 8.589, 7.911], [4.584, 9.181, 6.01], [10.105, 1.524, 10.576], [3.839, 1.171, 12.431], [1.116, 0.447, 8.361], [5.382, 3.102, 11.565], [8.209, 4.13, 6.752], [3.106, 8.949, 5.332], [1.251, 7.941, 14.528], [1.73, 6.108, 12.532], [7.777, 0.344, 10.412], [7.207, 9.067, 12.377], [8.014, 2.541, 6.984], [8.266, 6.064, 8.652], [8.735, 6.05, 12.504], [0.682, 6.831, 7.527], [0.907, 7.991, 6.449], [1.441, 0.259, 12.437], [6.291, 7.815, 12.918], [1.533, 2.036, 8.346], [0.405, 0.23, 11.171], [8.243, 2.182, 8.556], [1.52, 4.963, 10.243], [2.145, 10.183, 7.367], [6.48, 2.259, 6.576], [3.026, 10.269, 12.642], [10.131, 0.107, 7.797], [10.202, 5.732, 6.871], [10.069, 2.824, 14.923], [7.892, 6.78, 6.159], [8.597, 5.654, 7.102], [3.987, 2.076, 7.386], [8.492, 9.428, 5.92], [9.25, 5.924, 10.993], [1.692, 4.633, 11.815], [3.537, 6.686, 10.018], [8.061, 2.953, 11.099], [5.31, 1.259, 7.017], [0.48, 10.253, 5.361], [3.486, 1.985, 10.027], [3.064, 2.584, 8.584], [1.212, 10.259, 9.84], [4.989, 7.362, 12.105], [2.675, 5.5, 9.219], [4.178, 7.956, 10.841], [0.764, 6.727, 13.686], [2.068, 0.234, 18.914], [3.753, 9.134, 17.026], [1.984, 9.316, 22.854], [0.241, 0.114, 20.913], [6.998, 9.391, 18.726], [9.033, 2.68, 18.904], [8.982, 9.316, 22.852], [3.722, 9.372, 19.167], [1.904, 6.954, 20.546], [3.734, 8.989, 24.667], [3.821, 5.482, 20.917], [3.733, 4.571, 17.132], [0.219, 0.726, 17.105], [1.98, 1.343, 22.652], [0.296, 4.108, 19.386], [0.26, 5.477, 21.055], [1.898, 5.523, 19.13], [5.483, 4.064, 22.852], [7.19, 5.437, 21.019], [8.984, 4.067, 22.856], [5.508, 6.831, 20.496], [7.207, 0.107, 20.985], [3.733, 1.296, 24.607], [0.232, 6.549, 24.617], [3.735, 10.428, 23.136], [6.742, 9.149, 16.786], [7.233, 6.547, 24.612], [1.984, 4.067, 22.851], [0.006, 7.942, 20.236], [5.2, 2.982, 19.42], [3.746, 0.423, 20.932], [5.634, 1.393, 20.57], [0.236, 3.738, 24.666], [8.996, 5.261, 19.104], [5.483, 7.843, 24.242], [0.232, 10.43, 23.137], [7.233, 4.034, 19.263], [7.232, 3.738, 24.668], [0.183, 2.619, 20.75], [0.232, 8.991, 24.666], [8.981, 1.344, 22.656], [2.356, 2.969, 19.404], [3.784, 4.407, 19.085], [5.68, 5.476, 18.961], [8.046, 1.204, 16.272], [8.974, 1.316, 20.505], [8.981, 6.66, 20.571], [8.982, 7.844, 24.243], [8.984, 6.595, 22.658], [3.734, 6.547, 24.614], [5.482, 2.592, 24.242], [5.481, 1.342, 22.656], [0.233, 1.297, 24.609], [1.853, 1.392, 20.561], [7.231, 8.989, 24.667], [2.046, 8.218, 18.899], [5.481, 6.59, 22.659], [3.701, 8.048, 20.782], [8.983, 2.592, 24.242], [1.982, 7.844, 24.246], [4.972, 1.135, 15.91], [5.325, 8.104, 18.9], [0.233, 5.182, 23.143], [5.484, 9.314, 22.85], [3.734, 5.181, 23.141], [7.234, 1.296, 24.613], [0.29, 9.51, 18.732], [7.234, 5.179, 23.14], [1.982, 6.595, 22.662], [1.983, 2.592, 24.238], [7.234, 10.43, 23.139], [3.733, 3.738, 24.666], [7.156, 3.668, 17.227], [9.573, 2.287, 16.952], [10.257, 8.396, 17.266], [5.916, 8.121, 14.443], [5.99, 5.942, 16.276], [8.77, 4.61, 13.328], [5.464, 0.194, 18.934], [6.93, 3.263, 12.733], [7.132, 1.694, 13.792], [7.33, 2.614, 20.712], [2.536, 2.111, 16.488], [1.774, 6.729, 16.745], [8.864, 10.333, 19.008], [6.155, 3.995, 14.547], [7.462, 7.872, 20.075], [0.45, 5.344, 14.61], [6.532, 2.338, 15.674], [9.36, 9.58, 15.136], [4.961, 9.632, 15.625], [3.534, 9.801, 14.097]]}, "structure_after_r2SCAN": {"cell_angstrom": [10.5, 10.5, 30.0], "elements": "Si O O O O Si Si O O O Si O Si O O Si Si O Si Si O O O O O O O Si O O Si O O O O O O O Si O Si Si O O Si O Si O O O O Si O O O O Si O O O Si O O Si O O Si O O Si Si Si O O O O Hf O O Hf Hf O O O O O Hf O O O O O Hf O O O Hf O O O O O O Hf O O Hf Hf Hf O O O O O Hf O O Hf Hf Hf O O Hf O O Hf O O O O Hf Hf O O Hf O Hf O Hf Hf O Hf Hf O O Zr O O Ra O O Zr O O Ra Ra O O O O Zr Ra Zr O", "tags": "11111010010010001101010101001101001111001001101010010010000111100101101111211121121112111212112221221111212212122111111222222121212211222212222211111111111111111111", "positions_angstrom": [[10.336, 3.959, 13.922], [7.338, 6.424, 12.744], [3.248, 9.006, 11.537], [9.864, 7.043, 13.196], [0.743, 3.541, 17.417], [1.683, 9.349, 6.056], [9.142, 6.9, 9.696], [3.358, 4.165, 8.651], [4.925, 0.256, 5.813], [8.381, 8.21, 10.225], [9.61, 0.079, 6.24], [5.833, 0.377, 8.28], [4.019, 2.417, 11.46], [0.012, 7.313, 8.932], [5.95, 8.423, 5.484], [5.747, 9.278, 8.55], [8.589, 1.794, 10.11], [3.102, 3.657, 11.997], [7.364, 8.308, 6.328], [8.269, 9.494, 11.194], [2.105, 6.207, 7.899], [0.637, 3.666, 12.542], [8.967, 1.576, 6.062], [9.774, 9.737, 11.792], [4.511, 8.769, 7.604], [5.35, 8.77, 10.009], [7.072, 8.589, 7.911], [4.584, 9.181, 6.01], [10.16, 1.483, 10.552], [3.936, 1.076, 12.345], [1.116, 0.447, 8.361], [5.487, 3.005, 11.53], [8.209, 4.13, 6.752], [3.106, 8.949, 5.332], [1.429, 7.838, 14.525], [1.847, 6.015, 12.536], [7.823, 0.345, 10.432], [7.245, 9.042, 12.383], [8.014, 2.541, 6.984], [8.266, 6.064, 8.652], [8.855, 6.0, 12.494], [0.682, 6.831, 7.527], [0.907, 7.991, 6.449], [1.517, 0.224, 12.417], [6.374, 7.738, 12.88], [1.533, 2.036, 8.346], [0.461, 0.195, 11.168], [8.243, 2.182, 8.556], [1.55, 4.917, 10.251], [2.145, 10.183, 7.367], [6.48, 2.259, 6.576], [3.098, 10.213, 12.652], [10.131, 0.107, 7.797], [10.202, 5.732, 6.871], [10.117, 2.764, 14.918], [7.892, 6.78, 6.159], [8.597, 5.654, 7.102], [3.987, 2.076, 7.386], [8.492, 9.428, 5.92], [9.328, 5.901, 10.969], [1.786, 4.551, 11.813], [3.557, 6.666, 10.002], [8.18, 2.986, 11.071], [5.31, 1.259, 7.017], [0.48, 10.253, 5.361], [3.525, 1.956, 9.993], [3.064, 2.584, 8.584], [1.25, 10.227, 9.822], [5.105, 7.268, 12.021], [2.675, 5.5, 9.219], [4.222, 7.912, 10.837], [0.892, 6.644, 13.693], [2.337, 0.065, 18.88], [3.985, 9.006, 17.01], [2.266, 9.137, 22.841], [0.518, -0.077, 20.919], [7.256, 9.184, 18.656], [9.286, 2.476, 18.911], [9.264, 9.137, 22.839], [3.975, 9.177, 19.147], [2.161, 6.772, 20.514], [4.016, 8.811, 24.654], [4.11, 5.291, 20.916], [4.019, 4.4, 17.143], [0.393, 0.545, 17.101], [2.261, 1.164, 22.639], [0.59, 3.909, 19.366], [0.538, 5.284, 21.048], [2.18, 5.335, 19.121], [5.765, 3.886, 22.839], [7.473, 5.244, 21.02], [9.266, 3.889, 22.843], [5.79, 6.639, 20.472], [7.481, -0.079, 21.002], [4.014, 1.118, 24.594], [0.514, 6.37, 24.604], [4.016, 10.25, 23.123], [6.971, 8.96, 16.728], [7.515, 6.369, 24.599], [2.266, 3.889, 22.838], [0.267, 7.75, 20.228], [5.487, 2.79, 19.424], [4.019, 0.222, 20.924], [5.913, 1.195, 20.557], [0.517, 3.559, 24.653], [9.28, 5.058, 19.108], [5.764, 7.665, 24.229], [0.514, 10.252, 23.124], [7.51, 3.832, 19.255], [7.513, 3.559, 24.655], [0.458, 2.415, 20.723], [0.514, 8.813, 24.652], [9.262, 1.165, 22.643], [2.646, 2.786, 19.433], [4.071, 4.22, 19.071], [5.963, 5.286, 18.962], [8.266, 1.033, 16.196], [9.244, 1.11, 20.489], [9.257, 6.467, 20.553], [9.264, 7.665, 24.23], [9.266, 6.416, 22.645], [4.016, 6.369, 24.601], [5.764, 2.414, 24.229], [5.762, 1.164, 22.643], [0.514, 1.119, 24.596], [2.127, 1.191, 20.541], [7.513, 8.81, 24.654], [2.299, 8.04, 18.886], [5.762, 6.412, 22.646], [3.974, 7.852, 20.76], [9.265, 2.414, 24.229], [2.264, 7.666, 24.233], [5.242, 1.001, 15.92], [5.583, 7.913, 18.869], [0.515, 5.004, 23.13], [5.766, 9.136, 22.837], [4.016, 5.003, 23.128], [7.515, 1.118, 24.6], [0.529, 9.322, 18.666], [7.515, 5.001, 23.128], [2.263, 6.416, 22.648], [2.265, 2.414, 24.225], [7.516, 10.252, 23.126], [4.014, 3.56, 24.653], [7.473, 3.481, 17.217], [9.758, 2.129, 16.942], [10.455, 8.19, 17.27], [5.964, 7.973, 14.403], [6.244, 5.865, 16.32], [8.896, 4.56, 13.3], [5.758, -0.001, 18.928], [7.032, 3.186, 12.724], [7.278, 1.586, 13.72], [7.607, 2.413, 20.707], [2.783, 1.817, 16.622], [2.045, 6.48, 16.713], [9.105, 10.123, 19.018], [6.38, 3.901, 14.539], [7.734, 7.657, 20.018], [0.553, 5.27, 14.614], [6.776, 2.214, 15.643], [9.587, 9.438, 15.085], [5.151, 9.523, 15.593], [3.627, 9.809, 14.118]]}, "run_times": ["melt and quench of 2 cells with the learned potential PET-MAD, 64 runs (164 atoms): 1,951 to 5,797 s each on 4 vCPUs (AMD EPYC, Intel Xeon).", "r²SCAN relaxation, 128 runs (164 atoms): 260 to 1,866 s each on 16 vCPUs (AMD EPYC, Intel Xeon).", "HSE06 single point, 4 runs (164 atoms): 632 to 1,075 s each on 16 vCPUs (AMD EPYC, Intel Xeon)."]}